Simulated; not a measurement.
{"material": "ZnS₀.₇₅Te₀.₂₅/Ge on Ge(110)", "family": "junctions between semiconductors of different families", "design": {"substrate": "Ge", "face": "110", "first": "ZnS0.75Te0.25", "second": "Ge"}, "junction": "ZnS₀.₇₅Te₀.₂₅/Ge on Ge(110)", "substrate": "Ge", "face": "110", "method": "VASP. Each layer is strained to the substrate's lattice and relaxed in r²SCAN+rVV10. Its band edges are HSE06's, plus the shift that spin–orbit coupling gives the valence edge in r²SCAN. A superlattice of the two, relaxed in r²SCAN, lines them up. An alloy's conduction edge is the centre of its lowest unfolded valley. Its valence edge comes from the centre of its cell's three top levels, split again by the standard three-band formula, with its parents' calculated splitting under this strain and the cell's own strength of spin–orbit coupling.", "check_against_measurements": {"summary": "Against 14 measured junctions between families, the barrier for holes missed by 0.38 eV on average and by up to 0.75. Ten have germanium or its tin alloy as one side, six of them from one laboratory, and all ten steps came out too large in size. Only two join a III–V to a II–VI, and both came out about 0.2 eV too small. The other two, with silicon and copper chloride, came out 0.6 eV too small, and silicon-rich layers were left out of these rules after that was seen. Ten were measured on (001), where the offset depends on the interface's make-up, and all were calculated on (110). Barriers for electrons missed by 0.34 on average, their changes were no better than predicting none, and the gaps weren't scored.", "properties": {"barrier for holes": {"bar": "missed, with values 0.38 eV off on average against a bar of 0.34, though its error in a change is 0.17 where predicting no change has 0.49", "least_change_taken_as_resolved": "0.65 eV"}}, "failed": {"barrier for electrons": "an error in a change of 0.34 eV, against a bar of 0.17 and 0.33 for predicting no change"}}, "limits": "The atoms are at rest and the interfaces abrupt. Each layer is taken as coherent and uniform, whether or not it could be grown so. This method's gaps are mostly too small, by up to about 0.3 eV in cubic III–V compounds, 0.5 in cubic II–VI ones and 0.9 in ZnO, so it can close a narrow gap that is really open. Real interfaces between families mix and dope each other, which is left out. Against the centre of the top levels in cells of 256 atoms, in r²SCAN without spin–orbit coupling, an alloy's valence edge was mostly within 0.04 eV, but up to 0.12 too low in alloys of very unlike anions, whose highest, partly localised level lay up to 0.18 above it. The small cell also mixes the valleys, so the conduction edge can lie 0.3 eV above the cell's lowest level, and is then uncertain by about 0.1.", "definition": "A barrier is the step in energy that a carrier meets in passing from the first layer into the second, as the mean of the superlattice's two interfaces. For electrons it is the second layer's conduction edge less the first's, and for holes the first layer's valence edge less the second's.", "barriers_eV": {"HSE06": {"electrons": -0.031, "holes": -1.355}, "HSE06 with spin–orbit coupling": {"electrons": -0.031, "holes": -1.349}}, "alignment_as_calculated": "of type I, with both carriers in the second layer, though its smaller barrier is near enough to zero for the method's error to change the type", "first_layer": {"material": "ZnS0.75Te0.25", "cell": "one special quasirandom structure of 32 atoms", "unstrained_a_by_Vegards_law_A": 5.55, "mean_strain_in_plane_percent": 1.8, "strain_along_growth_axis_percent": -1.13, "mean_tensile_stress_in_plane_GPa": 2.4, "mean_bond_lengths_A": {"Zn–S": 2.373, "Zn–Te": 2.592}, "band_gap_eV": {"HSE06": 2.198, "HSE06 with spin–orbit coupling": 2.096}, "HSE06_valleys_above_conduction_edge_eV": {"Γ": [0.0], "L": [1.08, 1.08, 1.3, 1.3], "X": [1.24, 1.25, 1.18], "Δ": [1.34, 1.36, 1.3]}, "splitting_of_top_two_valence_bands_from_its_parents_under_this_strain_eV": 0.131, "small_cells_own_highest_level_above_the_valence_edge_eV": 0.147, "structure_before_relaxing": {"cell_A": [[7.99, 0.0, 0.0], [0.0, 11.3, 0.0], [0.0, 0.0, 7.765]], "symbols": ["Zn", "S", "Zn", "S", "Zn", "S", "Zn", "S", "Zn", "S", "Zn", "S", "Zn", "Te", "Zn", "S", "Zn", "S", "Zn", "S", "Zn", "Te", "Zn", "Te", "Zn", "S", "Zn", "S", "Zn", "Te", "Zn", "S"], "positions_A": [[0.0, 0.0, 0.971], [0.0, 1.412, 2.912], [1.998, 2.825, 2.912], [1.998, 4.238, 0.971], [0.0, 0.0, 4.853], [0.0, 1.412, 6.795], [1.998, 2.825, 6.795], [1.998, 4.238, 4.853], [0.0, 5.65, 0.971], [0.0, 7.062, 2.912], [1.998, 8.475, 2.912], [1.998, 9.888, 0.971], [0.0, 5.65, 4.853], [0.0, 7.062, 6.795], [1.998, 8.475, 6.795], [1.998, 9.888, 4.853], [3.995, 0.0, 0.971], [3.995, 1.412, 2.912], [5.993, 2.825, 2.912], [5.993, 4.238, 0.971], [3.995, 0.0, 4.853], [3.995, 1.412, 6.795], [5.993, 2.825, 6.795], [5.993, 4.238, 4.853], [3.995, 5.65, 0.971], [3.995, 7.062, 2.912], [5.993, 8.475, 2.912], [5.993, 9.888, 0.971], [3.995, 5.65, 4.853], [3.995, 7.062, 6.795], [5.993, 8.475, 6.795], [5.993, 9.888, 4.853]]}, "structure_after_relaxing": {"cell_A": [[7.99, 0.0, 0.0], [0.0, 11.3, 0.0], [0.0, 0.0, 7.76]], "symbols": ["Zn", "S", "Zn", "S", "Zn", "S", "Zn", "S", "Zn", "S", "Zn", "S", "Zn", "Te", "Zn", "S", "Zn", "S", "Zn", "S", "Zn", "Te", "Zn", "Te", "Zn", "S", "Zn", "S", "Zn", "Te", "Zn", "S"], "positions_A": [[0.021, -0.003, 1.002], [0.022, 1.384, 2.89], [1.988, 2.734, 2.897], [1.969, 4.206, 1.045], [0.012, 0.027, 4.82], [0.039, 1.376, 6.817], [1.86, 2.928, 6.803], [1.97, 4.195, 4.776], [-0.007, 5.536, 1.128], [0.025, 7.122, 2.867], [1.978, 8.46, 2.892], [1.965, 9.947, 1.063], [0.151, 5.669, 4.666], [0.019, 7.115, 6.808], [1.99, 8.776, 6.81], [1.975, 9.946, 4.77], [3.977, -0.146, 1.117], [3.962, 1.374, 2.882], [5.983, 2.599, 2.796], [6.012, 4.197, 1.064], [4.001, -0.109, 4.687], [3.975, 1.388, 6.805], [6.157, 2.792, 6.958], [6.008, 4.212, 4.802], [3.988, 5.52, 1.111], [3.97, 7.114, 2.881], [6.017, 8.431, 2.902], [6.021, 9.941, 1.047], [3.833, 5.646, 4.705], [3.975, 7.129, 6.818], [6.0, 8.747, 6.774], [6.028, 9.949, 4.756]]}}, "second_layer": {"material": "Ge", "cell": "four atoms", "unstrained_a_by_Vegards_law_A": 5.65, "mean_strain_in_plane_percent": 0.0, "strain_along_growth_axis_percent": -0.0, "mean_tensile_stress_in_plane_GPa": -0.1, "mean_bond_lengths_A": {"Ge–Ge": 2.447}, "band_gap_eV": {"HSE06": 0.812, "HSE06 with spin–orbit coupling": 0.716}, "HSE06_valleys_above_conduction_edge_eV": {"L": [-0.0, -0.0, 0.0, 0.0], "Γ": [0.09], "Δ": [0.24, 0.24, 0.24], "X": [0.44, 0.44, 0.44]}, "r2SCAN_splitting_of_top_two_valence_bands_eV": 0.0, "structure_before_relaxing": {"cell_A": [[3.995, 0.0, 0.0], [0.0, 5.65, 0.0], [0.0, 0.0, 3.995]], "symbols": ["Ge", "Ge", "Ge", "Ge"], "positions_A": [[0.0, 0.0, 0.999], [0.0, 1.412, 2.996], [1.998, 2.825, 2.996], [1.998, 4.238, 0.999]]}, "structure_after_relaxing": {"cell_A": [[3.995, 0.0, 0.0], [0.0, 5.65, 0.0], [0.0, 0.0, 3.995]], "symbols": ["Ge", "Ge", "Ge", "Ge"], "positions_A": [[0.0, 0.0, 0.999], [0.0, 1.412, 2.996], [1.998, 2.825, 2.996], [1.998, 4.238, 0.999]]}}, "superlattice_before_relaxing": {"cell_A": [[7.99, 0.0, 0.0], [0.0, 11.3, 0.0], [0.0, 0.0, 31.501]], "symbols": ["Zn", "S", "Zn", "S", "Zn", "S", "Zn", "S", "Zn", "S", "Zn", "S", "Zn", "Te", "Zn", "S", "Zn", "S", "Zn", "S", "Zn", "Te", "Zn", "Te", "Zn", "S", "Zn", "S", "Zn", "Te", "Zn", "S", "Zn", "S", "Zn", "S", "Zn", "S", "Zn", "S", "Zn", "S", "Zn", "S", "Zn", "Te", "Zn", "S", "Zn", "S", "Zn", "S", "Zn", "Te", "Zn", "Te", "Zn", "S", "Zn", "S", "Zn", "Te", "Zn", "S", "Ge", "Ge", "Ge", "Ge", "Ge", "Ge", "Ge", "Ge", "Ge", "Ge", "Ge", "Ge", "Ge", "Ge", "Ge", "Ge", "Ge", "Ge", "Ge", "Ge", "Ge", "Ge", "Ge", "Ge", "Ge", "Ge", "Ge", "Ge", "Ge", "Ge", "Ge", "Ge", "Ge", "Ge", "Ge", "Ge", "Ge", "Ge", "Ge", "Ge", "Ge", "Ge", "Ge", "Ge", "Ge", "Ge", "Ge", "Ge", "Ge", "Ge", "Ge", "Ge", "Ge", "Ge", "Ge", "Ge", "Ge", "Ge", "Ge", "Ge", "Ge", "Ge", "Ge", "Ge"], "positions_A": [[0.021, 11.297, 1.002], [0.022, 1.384, 2.89], [1.988, 2.734, 2.897], [1.969, 4.206, 1.045], [0.012, 0.027, 4.82], [0.039, 1.376, 6.817], [1.86, 2.928, 6.803], [1.97, 4.195, 4.776], [7.983, 5.536, 1.128], [0.025, 7.122, 2.867], [1.978, 8.46, 2.892], [1.965, 9.947, 1.063], [0.151, 5.669, 4.666], [0.019, 7.115, 6.808], [1.99, 8.776, 6.81], [1.975, 9.946, 4.77], [3.977, 11.154, 1.117], [3.962, 1.374, 2.882], [5.983, 2.599, 2.796], [6.012, 4.197, 1.064], [4.001, 11.191, 4.687], [3.975, 1.388, 6.805], [6.157, 2.792, 6.958], [6.008, 4.212, 4.802], [3.988, 5.52, 1.111], [3.97, 7.114, 2.881], [6.017, 8.431, 2.902], [6.021, 9.941, 1.047], [3.833, 5.646, 4.705], [3.975, 7.129, 6.818], [6.0, 8.747, 6.774], [6.028, 9.949, 4.756], [0.021, 11.297, 8.762], [0.022, 1.384, 10.65], [1.988, 2.734, 10.657], [1.969, 4.206, 8.805], [0.012, 0.027, 12.58], [0.039, 1.376, 14.577], [1.86, 2.928, 14.563], [1.97, 4.195, 12.536], [7.983, 5.536, 8.888], [0.025, 7.122, 10.627], [1.978, 8.46, 10.652], [1.965, 9.947, 8.823], [0.151, 5.669, 12.426], [0.019, 7.115, 14.568], [1.99, 8.776, 14.57], [1.975, 9.946, 12.53], [3.977, 11.154, 8.877], [3.962, 1.374, 10.642], [5.983, 2.599, 10.556], [6.012, 4.197, 8.824], [4.001, 11.191, 12.447], [3.975, 1.388, 14.565], [6.157, 2.792, 14.718], [6.008, 4.212, 12.562], [3.988, 5.52, 8.871], [3.97, 7.114, 10.641], [6.017, 8.431, 10.662], [6.021, 9.941, 8.807], [3.833, 5.646, 12.465], [3.975, 7.129, 14.579], [6.0, 8.747, 14.534], [6.028, 9.949, 12.516], [7.99, 0.0, 16.519], [7.99, 1.412, 18.516], [1.998, 2.825, 18.516], [1.998, 4.238, 16.519], [7.99, 0.0, 20.514], [7.99, 1.412, 22.512], [1.998, 2.825, 22.512], [1.998, 4.238, 20.514], [7.99, 0.0, 24.509], [7.99, 1.412, 26.507], [1.998, 2.825, 26.507], [1.998, 4.238, 24.509], [7.99, 0.0, 28.504], [7.99, 1.412, 30.502], [1.998, 2.825, 30.502], [1.998, 4.238, 28.504], [7.99, 5.65, 16.519], [7.99, 7.062, 18.516], [1.998, 8.475, 18.516], [1.998, 9.888, 16.519], [7.99, 5.65, 20.514], [7.99, 7.062, 22.512], [1.998, 8.475, 22.512], [1.998, 9.888, 20.514], [7.99, 5.65, 24.509], [7.99, 7.062, 26.507], [1.998, 8.475, 26.507], [1.998, 9.888, 24.509], [7.99, 5.65, 28.504], [7.99, 7.062, 30.502], [1.998, 8.475, 30.502], [1.998, 9.888, 28.504], [3.995, 0.0, 16.519], [3.995, 1.412, 18.516], [5.993, 2.825, 18.516], [5.993, 4.238, 16.519], [3.995, 0.0, 20.514], [3.995, 1.412, 22.512], [5.993, 2.825, 22.512], [5.993, 4.238, 20.514], [3.995, 0.0, 24.509], [3.995, 1.412, 26.507], [5.993, 2.825, 26.507], [5.993, 4.238, 24.509], [3.995, 0.0, 28.504], [3.995, 1.412, 30.502], [5.993, 2.825, 30.502], [5.993, 4.238, 28.504], [3.995, 5.65, 16.519], [3.995, 7.062, 18.516], [5.993, 8.475, 18.516], [5.993, 9.888, 16.519], [3.995, 5.65, 20.514], [3.995, 7.062, 22.512], [5.993, 8.475, 22.512], [5.993, 9.888, 20.514], [3.995, 5.65, 24.509], [3.995, 7.062, 26.507], [5.993, 8.475, 26.507], [5.993, 9.888, 24.509], [3.995, 5.65, 28.504], [3.995, 7.062, 30.502], [5.993, 8.475, 30.502], [5.993, 9.888, 28.504]]}, "superlattice_after_relaxing": {"cell_A": [[7.99, 0.0, 0.0], [0.0, 11.3, 0.0], [0.0, 0.0, 31.501]], "symbols": ["Zn", "S", "Zn", "S", "Zn", "S", "Zn", "S", "Zn", "S", "Zn", "S", "Zn", "Te", "Zn", "S", "Zn", "S", "Zn", "S", "Zn", "Te", "Zn", "Te", "Zn", "S", "Zn", "S", "Zn", "Te", "Zn", "S", "Zn", "S", "Zn", "S", "Zn", "S", "Zn", "S", "Zn", "S", "Zn", "S", "Zn", "Te", "Zn", "S", "Zn", "S", "Zn", "S", "Zn", "Te", "Zn", "Te", "Zn", "S", "Zn", "S", "Zn", "Te", "Zn", "S", "Ge", "Ge", "Ge", "Ge", "Ge", "Ge", "Ge", "Ge", "Ge", "Ge", "Ge", "Ge", "Ge", "Ge", "Ge", "Ge", "Ge", "Ge", "Ge", "Ge", "Ge", "Ge", "Ge", "Ge", "Ge", "Ge", "Ge", "Ge", "Ge", "Ge", "Ge", "Ge", "Ge", "Ge", "Ge", "Ge", "Ge", "Ge", "Ge", "Ge", "Ge", "Ge", "Ge", "Ge", "Ge", "Ge", "Ge", "Ge", "Ge", "Ge", "Ge", "Ge", "Ge", "Ge", "Ge", "Ge", "Ge", "Ge", "Ge", "Ge", "Ge", "Ge", "Ge", "Ge"], "positions_A": [[0.007, 11.162, 0.956], [0.017, 1.218, 2.893], [1.979, 2.574, 2.868], [1.992, 4.114, 1.042], [-0.004, -0.115, 4.81], [0.024, 1.236, 6.785], [1.85, 2.774, 6.739], [1.957, 4.048, 4.726], [7.981, 5.52, 0.949], [0.021, 6.987, 2.831], [1.981, 8.311, 2.873], [1.994, 9.772, 0.995], [0.145, 5.529, 4.617], [0.004, 6.969, 6.761], [1.982, 8.622, 6.738], [1.962, 9.814, 4.718], [3.981, 11.153, 0.906], [3.95, 1.217, 2.822], [5.976, 2.435, 2.708], [5.984, 4.096, 0.987], [3.991, 11.054, 4.631], [3.966, 1.245, 6.752], [6.142, 2.655, 6.87], [6.002, 4.067, 4.704], [3.985, 5.538, 0.967], [3.959, 6.98, 2.874], [5.999, 8.268, 2.911], [5.988, 9.761, 1.032], [3.821, 5.485, 4.659], [3.96, 6.97, 6.769], [5.977, 8.589, 6.721], [6.013, 9.812, 4.721], [0.012, 11.143, 8.713], [0.013, 1.237, 10.592], [1.976, 2.581, 10.565], [1.956, 4.058, 8.729], [0.005, -0.147, 12.501], [0.045, 1.256, 14.495], [1.841, 2.882, 14.505], [1.969, 4.041, 12.418], [7.972, 5.389, 8.836], [0.016, 6.967, 10.587], [1.972, 8.302, 10.558], [1.961, 9.799, 8.743], [0.147, 5.492, 12.38], [0.024, 7.048, 14.481], [2.004, 8.748, 14.499], [1.971, 9.797, 12.404], [3.97, 11.016, 8.829], [3.955, 1.23, 10.601], [5.976, 2.456, 10.468], [6.001, 4.051, 8.742], [3.996, 11.024, 12.395], [3.985, 1.317, 14.488], [6.194, 2.723, 14.715], [6.006, 4.048, 12.483], [3.974, 5.366, 8.818], [3.964, 6.96, 10.587], [6.008, 8.28, 10.572], [6.009, 9.795, 8.735], [3.832, 5.46, 12.389], [3.976, 7.044, 14.455], [5.993, 8.708, 14.464], [6.02, 9.8, 12.392], [8.003, 0.112, 16.624], [7.995, 1.614, 18.567], [2.006, 3.004, 18.579], [1.969, 4.262, 16.484], [8.001, 0.137, 20.534], [8.001, 1.564, 22.537], [2.008, 2.982, 22.574], [2.013, 4.407, 20.581], [8.0, 0.161, 24.545], [7.997, 1.564, 26.546], [2.004, 2.978, 26.59], [2.004, 4.39, 24.582], [7.997, 0.173, 28.552], [7.985, 1.444, 30.635], [1.997, 2.863, 30.515], [2.001, 4.409, 28.592], [7.998, 5.682, 16.749], [7.996, 7.238, 18.614], [1.999, 8.634, 18.555], [1.992, 9.994, 16.523], [8.001, 5.809, 20.595], [8.002, 7.226, 22.578], [2.007, 8.637, 22.583], [2.013, 10.029, 20.569], [7.998, 5.804, 24.561], [7.997, 7.217, 26.546], [2.003, 8.629, 26.581], [2.005, 10.048, 24.581], [7.994, 5.828, 28.543], [7.985, 7.085, 30.626], [1.995, 8.498, 30.501], [2.0, 10.05, 28.585], [3.997, 0.031, 16.776], [4.007, 1.608, 18.625], [6.001, 3.015, 18.635], [6.034, 4.253, 16.548], [4.003, 0.151, 20.584], [4.004, 1.566, 22.573], [6.001, 2.977, 22.592], [5.998, 4.412, 20.62], [4.003, 0.155, 24.56], [4.0, 1.565, 26.546], [5.998, 2.975, 26.583], [6.003, 4.389, 24.587], [3.994, 0.173, 28.542], [4.001, 1.448, 30.613], [5.993, 2.869, 30.474], [5.997, 4.413, 28.568], [4.001, 5.62, 16.683], [4.009, 7.222, 18.547], [6.01, 8.649, 18.537], [6.011, 9.993, 16.483], [4.006, 5.828, 20.568], [4.004, 7.229, 22.568], [6.004, 8.636, 22.577], [5.996, 10.033, 20.562], [4.004, 5.802, 24.553], [4.001, 7.217, 26.543], [6.0, 8.63, 26.586], [6.003, 10.048, 24.58], [3.999, 5.828, 28.546], [3.998, 7.088, 30.63], [5.992, 8.511, 30.515], [5.995, 10.058, 28.592]]}, "run_times": ["r²SCAN+rVV10 relaxation of a strained layer in VASP, 2 runs (4 to 32 atoms): 65 to 2,591 s each on 16 vCPUs (AMD EPYC, Intel Xeon).", "r²SCAN and HSE06 levels of a strained layer in VASP, 2 runs (4 to 32 atoms): 246 to 1,299 s each on 16 vCPUs (Intel Xeon).", "r²SCAN levels of a strained layer, without and with spin–orbit coupling, in VASP, 2 runs (4 to 32 atoms): 62 to 540 s each on 16 vCPUs (AMD EPYC, Intel Xeon).", "r²SCAN relaxation of the superlattice in VASP (128 atoms): 5,047 s on 60 vCPUs (AMD EPYC)."]}